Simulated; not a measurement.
{"formula": "Ca2ZrSnO6", "space_group": "R3", "property": "surface energy and band edges", "of": {"face": "(1 0 -1 1)", "terminations": ["O, with Sn at 0.69 Å, O at 1.42 Å and Ca at 1.74 Å beneath it as cut", "O, with Ca at 0.22 Å, O at 0.53 Å and Zr at 1.27 Å beneath it as cut"]}, "method": {"name": "r²SCAN on a slab", "program": "dft"}, "notes": ["The cut breaks 10.7 Ca–O (2.34 to 2.51 Å), 7.1 Sn–O (2.04 to 2.10 Å) and 3.6 Zr–O (2.14 Å) bonds per nm², for the two new faces together.", "The slab's two sides differ, so its energy and stress are their means, and any pair of numbers is in the order of the terminations.", "The slab is bare and stoichiometric. A learned potential (PET-OMat) chose its cut.", "The values leave out spin–orbit coupling.", "The remaining notes are on the crystal's structure and ground state.", "The gap in r²SCAN is typically 20 to 30% too narrow, by our tests."], "caution": "Some of these results are doubtful; see the notes after them.", "structure": {"cell": {"a": 5.631, "c": 14.148}, "sites": [["Ca", "3a", 0, 0, 0], ["Ca", "3a", 0, 0, 0.4991], ["Zr", "3a", 0, 0, 0.2274], ["Sn", "3a", 0, 0, 0.7259], ["O", "9b", 0.0771, 0.344, 0.799], ["O", "9b", 0.0805, 0.732, 0.3002]], "relaxed_in": "r²SCAN", "starting_structure": "a calculated one from the Alexandria database", "slab": {"atoms": 50, "thickness_A": 23.1, "surface_cell": {"a": 5.63, "b": 5.73, "gamma": 119.4}}}, "values": {"mean_surface_energy_J_per_m2": null, "ionisation_energy_eV": null, "electron_affinity_eV": null}, "ground_state": {"method": "r²SCAN", "program": "dft", "energy_above_hull_meV_per_atom": 21, "magnetic_order": "none"}, "notes_on_the_results": {"notes": ["As cut, the slab has an electric field inside, from a polar cut or from charge that passes between its sides, and it wasn't relaxed. Another termination of this face needn't have one. Such a field tilts a slab's levels, and makes its energy depend on its thickness. So its figures are unreliable, and none is given as a value.", "The remaining notes are on the crystal's structure and ground state.", "The crystal lies 21 meV per atom above another structure of this formula, one from our own calculations in space group P2_1/c."], "on_the_method": {"known_error": "None applies, since it gives no value."}}, "run_times": {"this_property": ["The learned potential PET-OMat, first guess at the structure, which DFT may not use (10 atoms): 7 s on 4 vCPUs (AMD EPYC).", "The learned potential PET-OMat, screening and relaxations of candidate slabs, 5 runs (at most 128 atoms): from 80 s (1 face) to 6.0 min (13 faces) on 16 vCPUs, summing to 13 min.", "r²SCAN single point, 26 runs: from 19 s (40 atoms, 6 k-points, cell with vacuum) to 15 min (100 atoms, 60 k-points, cell with vacuum) on 16 vCPUs, summing to 77 min.", "r²SCAN single point, 6 runs: from 12 s (10 atoms, 96 k-points) to 26 s (20 atoms, 54 k-points) on 4 vCPUs (Intel Xeon), summing to 95 s.", "r²SCAN relaxation in a fixed cell, 5 runs (cell with vacuum): from 32 s (40 atoms, 6 k-points, 7 steps) to 14 min (100 atoms, 28 k-points, 9 steps) on 16 vCPUs, summing to 20 min.", "HSE06 single point with band energies (10 atoms, 50 k-points, bands at 4 k-points): 15 s on 16 vCPUs (AMD EPYC).", "r²SCAN single point with band energies, 2 runs (10 atoms, bands at 1 k-point): 6 s (50 k-points) and 6 s (4×4×4 k-mesh) on 4 vCPUs (Intel Xeon).", "r²SCAN single point with band energies (60 atoms, 12 k-points, bands at 29 k-points, cell with vacuum): 1.9 min on 16 vCPUs (Intel Xeon).", "HSE06 single point, 2 runs (cell with vacuum): 89 s (40 atoms, 6 k-points) and 5.5 min (60 atoms, 12 k-points) on 16 vCPUs (Intel Xeon).", "Together these used 32 vCPU-hours.", "These runs were for 7 cuts of its faces together."]}}